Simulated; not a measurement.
{"formula": "Ag2Au3", "space_group": "I4/mmm", "property": "electron–phonon coupling and superconductivity", "method": {"name": "Harmonic phonons and their coupling to the electrons by linear response in r²SCAN, without spin–orbit coupling, and then the isotropic Eliashberg equations, with an assumed μ* of 0.13, the conventional value (arXiv:cond-mat/9604124), which we take at the phonons' root mean square energy", "program": "dft", "known_error": "In our tests on 39 superconductors it gave 0.3 to 5.5 times the measured transition temperature, and typically 1.3 times, on 20 its λ was typically 1.5 times the value inferred from experiment, and a few metals that hardly superconduct, or don't, got transitions of up to 12 K."}, "notes": ["The mesh of phonons stands for a supercell 14 Å wide. The electrons' smearing of 0.4 eV, with which the phonons were calculated, can hide a weak charge-density wave. For the sums over the Fermi surface, the phonons and their coupling were interpolated onto a much denser mesh.", "Spin–orbit coupling is left out, which may matter with Au.", "A transition temperature of zero means that none was found down to 0.1 K."], "caution": "Some of these results are doubtful; see the notes after them.", "values": {"electron_phonon_coupling_lambda": 0.2, "lambda_by_the_element_that_moves": {"Ag": 0.06, "Au": 0.13}, "three_lowest_branches_share_of_lambda_percent": 29, "most_strongly_coupled_share_of_the_zone_that_gives_half_of_lambda_percent": 44, "superconducting_temperature_K": 0.0, "superconducting_temperature_at_other_mu_star_K": {"0.10": 0, "0.16": 0}, "superconducting_temperature_anisotropic_K": 0.0, "sommerfeld_coefficient_with_phonon_enhancement_mJ_per_K2_per_mol_of_formula_units": 3.7, "states_of_both_spins_at_fermi_level_per_eV_per_atom": 0.26, "plasma_energy_eV": 8.5, "root_mean_square_fermi_speed_1e6_m_per_s": 1.36, "coupling_weighted_logarithmic_mean_phonon_energy_meV": 9.3, "coupling_weighted_root_mean_square_phonon_energy_meV": 11, "lambda_times_mean_square_phonon_energy_meV2": 24, "phonon_energy_below_which_half_of_lambda_lies_meV": 9.5, "highest_phonon_energy_meV": 20}, "structure": {"cell": {"a": 2.894, "c": 20.769}, "sites": [["Ag", "4e", 0, 0, 0.4], ["Au", "2a", 0, 0, 0], ["Au", "4e", 0, 0, 0.1991]], "relaxed_in": "r²SCAN", "starting_structure": "a calculated one from the Alexandria database"}, "ground_state": {"method": "r²SCAN", "program": "dft", "energy_above_hull_meV_per_atom": 6, "magnetic_order": "none"}, "notes_on_the_results": {"notes": ["With an eighth of the points on the mesh for the Fermi surface, λ comes out 1% higher. The full mesh's density of states is within 3% of the converged one. The phonons' own mesh wasn't refined. The phonons were calculated directly at none of the wavevectors that would double the primitive cell, so an instability there could be missed.", "The remaining notes are on the crystal's structure and ground state.", "Another structure of this formula, one from OQMD in space group P4/m, lies 6 meV per atom below the crystal."]}, "run_times": {"this_property": ["r²SCAN single point, 2 runs (5 atoms): 6 s (128 k-points) and 18 s (1,152 k-points) on 4 vCPUs (Intel Xeon).", "r²SCAN relaxation (5 atoms, 484 k-points, 3 steps): 15 s on 4 vCPUs (Intel Xeon).", "r²SCAN DFPT electron–phonon coupling with its ground state, Boltzmann resistivity and Eliashberg equations (5 atoms, 200 k-points, 25-point q-mesh, 5,400-point fine k- and q-mesh): 36 min on 16 vCPUs (Intel Xeon).", "Together these used 9.8 vCPU-hours."]}}